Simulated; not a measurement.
{"formula": "NaPb2ScCl8", "space_group": "P2/m", "property": "Bader charges", "method": {"name": "r²SCAN+rVV10, with Bader's analysis of the density", "program": "our DFT code", "known_error": "In our tests on over 100 crystals, our DFT code's and VASP's mean charges of an element differed by 0.01 e in the median, and by about 0.3 e at most, in perchlorates, where our DFT code's match a calculation with all the electrons."}, "notes": ["A Bader charge is not an oxidation state: in a salt it's usually smaller, and in an alloy it also counts how the atoms share the space.", "Our own script averages the atoms' charges, and gives any maximum of the density on a bond between two like atoms of a non-metal or metalloid to those atoms.", "The values leave out spin–orbit coupling.", "The remaining notes are on the crystal's structure and ground state.", "The gap of a halide in r²SCAN+rVV10 is typically 25 to 35% too narrow, by our tests.", "With spin–orbit coupling a gap in r²SCAN+rVV10 is usually too narrow, so it needn't be nearer the real one than the gap without."], "structure": {"cell": {"a": 6.236, "b": 8.215, "c": 6.558, "beta": 90.47}, "sites": [["Na", "1a", 0, 0, 0], ["Pb", "2l", 0.5, 0.2515, 0.5], ["Sc", "1b", 0, 0.5, 0], ["Cl", "2m", 0.2534, 0, 0.6581], ["Cl", "2n", 0.2116, 0.5, 0.6794], ["Cl", "4o", 0.2322, 0.2769, 0.1377]], "relaxed_in": "r²SCAN+rVV10", "starting_structure": "a calculated one from the Alexandria database"}, "values": {"mean_charges_e": {"Na": 0.89, "Pb": 1.35, "Sc": 2.03, "Cl": -0.7}, "mean_basin_volumes_Å3": {"Na": 9.6, "Pb": 24.1, "Sc": 9.7, "Cl": 33.1}}, "ground_state": {"method": "r²SCAN+rVV10", "program": "our DFT code", "energy_above_hull_meV_per_atom": 53, "magnetic_order": "none"}, "run_times": {"this_property": ["Our DFT code, r²SCAN+rVV10 single point with Bader charges (12 atoms, 108 k-points): 14 s on 16 vCPUs (Intel Xeon)."]}}